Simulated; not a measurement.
{"formula": "Mg2TeSe", "space_group": "R-3m", "property": "band gap", "method": {"name": "HSE06, without phonons or spin–orbit coupling, but for the values that name the coupling", "program": "dft", "known_error": "In our tests on 150 semiconductors to which it gave 1 to 4 eV, HSE06 missed the measured gap by 0.3 eV on average, and was up to about 1 eV too narrow in ionic ones."}, "notes": ["The change that spin–orbit coupling makes to the gap is from HSE06 made self-consistent with it.", "In our tests on 16 gaps under 4 eV, HSE06 with the coupling was 0.2 eV narrower than measured on average, and it can be 1 eV narrower in an ionic crystal.", "Coordinates of k are in the reciprocal axes of the conventional cell."], "caution": "The crystal's structure or ground state is in some doubt; see the notes after the results.", "values": {"band_gap_eV": 1.17, "gap_type": "indirect", "valence_top_at": "Γ", "conduction_bottom_at": "zone-boundary point k = (0, 0.5, 1)", "least_direct_gap_eV": 2.1, "least_direct_gap_at": "zone-boundary point k = (0, 0.5, 1)", "band_gap_with_spin_orbit_eV": 0.86, "least_direct_gap_with_spin_orbit_eV": 1.85}, "structure": {"cell": {"a": 4.042, "c": 19.822}, "sites": [["Mg", "6c", 0, 0, 0.2445], ["Te", "3a", 0, 0, 0], ["Se", "3b", 0, 0, 0.5]], "relaxed_in": "r²SCAN", "starting_structure": "a calculated one from the Alexandria database"}, "ground_state": {"method": "r²SCAN", "program": "dft", "energy_above_hull_meV_per_atom": 76, "band_gap_eV": 1.07, "band_gap_with_spin_orbit_eV": 0.79, "magnetic_order": "none"}, "notes_on_the_results": {"notes": ["The remaining notes are on the crystal's structure and ground state.", "Another structure of this formula, one from Alexandria in space group I-42d, lies 62 meV per atom below the crystal."]}, "run_times": {"this_property": ["HSE06 single point with band energies (4 atoms, 196 k-points, bands at 1 k-point): 11 s on 16 vCPUs (AMD EPYC).", "HSE06 single point (4 atoms, 32 k-points): 5 s on 16 vCPUs (AMD EPYC).", "HSE06+SOC single point (4 atoms, 32 k-points): 11 s on 16 vCPUs (AMD EPYC).", "Together these used 7.2 vCPU-minutes."]}}